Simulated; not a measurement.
{"formula": "MgAl2O4", "space_group": "Fd-3m", "property": "the elastic constants, and the bulk, shear and Young's moduli", "method": {"name": "small strains, starting from the crystal as relaxed in LDA", "program": "our DFT code", "run_in": "LDA", "as_run": ["Our DFT code strained the relaxed crystal, in LDA."], "in_general": "The cell is strained slightly along each independent direction, its atoms are relaxed, and the elastic constants are read from the stresses, in the ground state's own method and magnetic order. The moduli are Hill's means for a dense polycrystal at 0 K. They say how a perfect crystal gives at first, and nothing of when it yields or breaks. Our DFT code, VASP or ABINIT gives the forces and stresses, and our own scripts fit the constants to them. Outside our DFT code they also relax the atoms, and they correct VASP's stress for its cutoff."}, "notes": ["Our DFT code strained the relaxed crystal, in LDA."], "structure": {"origin_choice": 2, "cell": {"a": 8.023}, "sites": [["Mg", "8a", 0.125, 0.125, 0.125], ["Al", "16d", 0.5, 0.5, 0.5], ["O", "32e", 0.2635, 0.2635, 0.2635]], "relaxed_in": "LDA", "starting_structure": "a measured one from the Crystallography Open Database"}, "values": {"bulk_modulus_in_GPa": 203, "shear_modulus_in_GPa": 104, "Young's_modulus_in_GPa": 265}, "notes_on_the_results": {"notes": ["Elastic constants in GPa (atoms relaxed under strains of about 1%): C₁₁ = 283, C₁₂ = 163, C₄₄ = 149.", "A polycrystal, by Hill's mean: bulk modulus 203 GPa, shear modulus 104 GPa, Young's modulus 265 GPa, Poisson's ratio 0.28."]}, "run_times": {"this_calculation": ["Our DFT code, LDA relaxation in a fixed cell for the elastic constants, 3 runs (14 atoms, 5×5×5 k-mesh): from 1 s (1 step) to 10 s (5 steps) on 4 vCPUs (Intel Xeon), summing to 20 s."]}}